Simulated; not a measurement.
{"formula": "CaLa2B10O19", "space_group": "C2", "property": "piezoelectric response", "method": {"name": "r²SCAN, from the Berry phases and stresses of strained cells, the Born charges and the vibrations at Γ, at 0 K", "program": "dft", "known_error": "In our tests of r²SCAN on three crystals like wurtzite, d₃₃ was 2 to 20% from the measured one, and a soft crystal's coefficients, or those whose electrons' and atoms' parts largely cancel, can be much further off."}, "notes": ["The coefficients are the independent ones of one domain, in Voigt's notation, with x along a and y in the plane of a and b. e is for a held strain, and d for a free crystal.", "The remaining notes are on the crystal's structure and ground state.", "The gap in r²SCAN is typically 20 to 30% too narrow, by our tests."], "caution": "Some of these results are doubtful; see the notes after them.", "structure": {"cell": {"a": 11.046, "b": 6.572, "c": 9.118, "beta": 91.44}, "sites": [["Ca", "2a", 0, -0.0035, 0], ["La", "4c", 0.1625, 0.184, 0.6417], ["B", "4c", 0.0384, 0.5083, 0.3383], ["B", "4c", 0.0663, 0.877, 0.3735], ["B", "4c", 0.1151, 0.7452, 0.7706], ["B", "4c", 0.1726, 0.1973, 0.2916], ["B", "4c", 0.2325, 0.2059, 0.0285], ["O", "2b", 0, 0.9503, 0.5], ["O", "4c", 0.0164, 0.8937, 0.7539], ["O", "4c", 0.0708, 0.3088, 0.366], ["O", "4c", 0.0728, 0.5389, 0.7231], ["O", "4c", 0.1104, 0.6629, 0.3872], ["O", "4c", 0.1451, 0.1838, 0.1354], ["O", "4c", 0.1488, 0.7398, 0.9273], ["O", "4c", 0.1772, 0.997, 0.363], ["O", "4c", 0.1943, 0.1853, 0.8886], ["O", "4c", 0.2164, 0.8092, 0.6809]], "relaxed_in": "r²SCAN", "starting_structure": "a measured one from the Crystallography Open Database"}, "values": {"largest_longitudinal_e_C_per_m2": 0.42, "largest_longitudinal_d_pC_per_N": 4.9, "largest_shear_d_pC_per_N": 10.5, "size_of_hydrostatic_d_pC_per_N": 2.4, "largest_longitudinal_g_mV_m_per_N": 62.1, "largest_thickness_coupling_k2_percent": 1.3, "largest_shear_thickness_coupling_k2_percent": 3.0, "largest_clamped_film_e31f_C_per_m2": 0.42, "largest_harvesting_figure_GPa": 2.2, "e_C_per_m2": {"e14": 0.23, "e16": -0.1, "e21": -0.23, "e22": -0.3, "e23": -0.19, "e25": 0.08, "e34": -0.17, "e36": 0.09}, "d_pC_per_N": {"d14": 9.6, "d16": -1.6, "d21": -0.7, "d22": -1.0, "d23": -0.7, "d25": 2.2, "d34": -7.1, "d36": 1.4}, "elastic_constants_GPa": {"C11": 217, "C12": 67.1, "C13": 70.5, "C22": 253, "C23": 53.5, "C33": 230, "C44": 24.2, "C55": 59.8, "C66": 79.9, "C15": 17.1, "C25": 14.8, "C35": 29.7, "C46": 3.3}}, "ground_state": {"method": "r²SCAN", "program": "dft", "energy_above_hull_meV_per_atom": 0, "magnetic_order": "none"}, "notes_on_the_results": {"notes": ["The longitudinal e is largest in size along (x, y, z) = (−0.47, 0.71, 0.53), at −0.42 C/m². Of that, −0.01 comes from the electrons with the atoms held, and −0.41 from the atoms' shifts.", "A plate's most nearly longitudinal thickness vibration has a coupling k² of up to 1.3%, with the plate's normal along (x, y, z) = (−0.42, 0.62, 0.66). Along it, the static permittivity with the cell held is 8.6, and the stiffness against stretching is 156 GPa. A shear thickness vibration's k² is up to 3.0%, with the normal along (x, y, z) = (−0.40, 0.00, 0.92). Its motion is along (x, y, z) = (0.00, 1.00, 0.00), with an e of 0.27 C/m² in size and a stiffness at zero field of 30.6 GPa. The static permittivity along that normal is 8.8.", "In a film that its substrate holds in the plane, the transverse coefficient e₃₁,f, which is the charge on its faces for a stretch in the plane, is up to 0.42 C/m² in size, with the film's normal along (x, y, z) = (−0.62, 0.34, 0.71). With that normal, e₃₁,f is +0.42 C/m² for a stretch along (x, y, z) = (−0.19, 0.81, −0.55), against 0.00 for one across that. Of the +0.42, +0.03 comes from the electrons with the atoms held, and +0.39 from the atoms' shifts. The harvesting figure e₃₁,f²/ε is up to 2.2 GPa, with the normal along (x, y, z) = (−0.62, 0.34, 0.71), where the film's relative permittivity is 8.9.", "In size, the largest longitudinal d is 4.9 pC/N, along (x, y, z) = (−0.44, 0.60, 0.66). The largest voltage coefficient g of a plate with electrodes on its faces, which is d over the free crystal's permittivity, both along its normal, is 62.1 mV m/N, along (x, y, z) = (−0.43, 0.61, 0.66). The largest shear coefficient of any cut is 10.5 pC/N in size, with the field along (x, y, z) = (−0.53, 0.00, 0.85), and the shear in a plane that contains the field. The hydrostatic coefficient, which is the polarisation that an equal pressure on all sides gives, is 2.4 pC/N in size. For a field along the polar axis, in whichever sense gives the larger result, the least of the three principal strain coefficients is −0.4 pC/N. That is no further from zero than its error of 0.8 pC/N, so its sign isn't settled."]}, "run_times": {"this_property": ["r²SCAN DFPT Γ-point phonons, permittivity and Born charges with their ground state (32 atoms, 36 k-points, further k-points of its own for the field's response): 85 s on 16 vCPUs (AMD EPYC).", "r²SCAN single point with Berry-phase polarisation, 5 runs (32 atoms, 48 k-points): 92 s to 1.8 min each on 4 vCPUs (AMD EPYC), summing to 8.4 min.", "r²SCAN single point with Berry-phase polarisation, 4 runs (32 atoms, 48 k-points): 56 to 57 s each on 16 vCPUs (AMD EPYC), summing to 3.8 min.", "Together these used 1.9 vCPU-hours."]}}